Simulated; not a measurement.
{"formula": "InSiO3", "space_group": "P-31m", "property": "dielectric response", "method": {"name": "r²SCAN perturbation theory, at 0 K", "program": "dft", "known_error": "In our tests against measurements, in r²SCAN, electronic permittivities of main-group and closed-shell compounds were typically 4% too high (65 crystals), and static ones under 20 were 4% off (85, mostly measured at room temperature)."}, "notes": ["The indices and the reflectance, at normal incidence, hold well below the gap and above the vibrations, and the polarisability is by Clausius and Mossotti's relation. A single permittivity is a mean over directions, and the single index and the reflectance follow from the mean electronic permittivity. The principal indices are listed lowest first, and the birefringence is their spread.", "Tensors have x along a and y in the plane of a and b, and a Born tensor is that of the atom at its site's listed position, with a row for each direction of the field.", "The listed frequencies are harmonic, at Γ and transverse, with each degenerate set given once. Stability away from Γ wasn't calculated.", "The remaining notes are on the crystal's structure and ground state.", "The gap in r²SCAN is typically 20 to 30% too narrow, by our tests."], "values": {"static_permittivity": 8.14, "electronic_permittivity": 3.58, "ionic_permittivity": 4.56, "refractive_index": 1.89, "principal_refractive_indices": [1.824, 1.824, 2.018], "birefringence": 0.195, "reflectance_below_the_gap": 0.095, "electronic_polarisability_Å3_per_formula_unit": 7.35, "static_permittivity_tensor": [[7.6, 0, 0], [0, 7.6, 0], [0, 0, 9.21]], "electronic_permittivity_tensor": [[3.33, 0, 0], [0, 3.33, 0], [0, 0, 4.07]], "born_charges_e": [{"site": "In", "mean": 2.5, "tensor": [[2.36, 0, 0], [0, 2.36, 0], [0, 0, 2.78]]}, {"site": "Si", "mean": 3.87, "tensor": [[4.02, 0, 0], [0, 4.02, 0], [0, 0, 3.57]]}, {"site": "O", "mean": -2.12, "tensor": [[-2.16, 0, 0.81], [0, -2.1, 0], [0.68, 0, -2.12]]}], "infrared_active_frequencies_cm-1": [176, 220, 424, 499, 607, 646, 781], "permittivity_that_each_adds": [1.16, 0.85, 0.12, 0.05, 1.87, 0.01, 0.5], "other_optical_frequencies_cm-1": [133, 242, 307, 369, 460, 519, 607, 683, 739, 822, 822], "highest_polar_longitudinal_frequency_cm-1": 921}, "structure": {"cell": {"a": 4.75, "c": 6.827}, "sites": [["In", "2e", 0, 0, 0.3007], ["Si", "2c", "1/3", "2/3", 0], ["O", "6k", 0.379, 0, 0.1437]], "relaxed_in": "r²SCAN", "starting_structure": "a calculated one from the Alexandria database"}, "ground_state": {"method": "r²SCAN", "program": "dft", "energy_above_hull_meV_per_atom": 74, "magnetic_order": "none"}, "notes_on_the_results": {"notes": ["Of the 4.56 that the ions add to the mean permittivity, 1.87 comes from the vibration at 607 cm⁻¹ (kinetic energy 54% O and 46% Si), 1.16 from that at 176 cm⁻¹ (53% O, 34% In and 13% Si) and 0.85 from that at 220 cm⁻¹ (43% O, 37% In and 20% Si). The polar vibrations' mean frequency, weighted by what each adds and taken over inverse squares, is 272 cm⁻¹.", "The lowest optical vibration's kinetic energy is 97% In, and the highest one's 99% O.", "The structure's symmetry forbids piezoelectricity.", "The remaining notes are on the crystal's structure and ground state.", "The crystal's relaxation began in space group P-1 with 10 atoms in the primitive cell, and ended within 0.03 Å of the higher symmetry of space group P-31m."]}, "run_times": {"this_property": ["r²SCAN DFPT Γ-point phonons, permittivity and Born charges with their ground state (10 atoms, 75 k-points, further k-points of its own for the field's response): 18 s on 16 vCPUs (AMD EPYC)."]}}